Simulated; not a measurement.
{"title": "A matched pair for the selective deposition of Mo: MoO₂Cl₂, with SiMe₂Cl₂ as the inhibitor, on TiN(100) and on Al₂O₃", "precursor": "MoO₂Cl₂ [dichlorodioxomolybdenum]", "inhibitor": "SiMe₂Cl₂ [dichlorodimethylsilane]", "series": ["Selective deposition: MoO₂Cl₂ [dichlorodioxomolybdenum], after each inhibitor, on two surfaces. The first is bare TiN(100), and the second is amorphous Al₂O₃ with 7.2 OH per nm²"], "method": "Plane-wave PAW DFT, on periodic slabs. Learned potentials quenched any glass and proposed the poses and paths, and r²SCAN+rVV10 refined the lowest, so it gives the structures, bond lengths and charges. The other functionals' energies are single points on those structures, with hybrids only where the slab has a gap. A lower pose or path may exist, and only a few sorts of first reaction were searched. On a layer those were up to three sorts at what is left of the surface, and one attack on the inhibitor.", "known_errors": "Such calculations failed our test of whether they predict a measured selectivity. A kinetic rule, which we fixed beforehand, turned their energies into a call of growth on one surface, on the other, or with no selectivity. It was right for 22 of 50 published cases (44%), where always saying “no selectivity” is right for 25. Of the 25 selective cases it got 6 and had 3 backwards, and it called 9 of the other 25 selective. Where all the functionals agreed it was right for 19 of 38. On 24 further cases it got 11, as does that same guess. This tests the slabs, the energies and that rule together, and says nothing of any one energy's accuracy. The simpler comparisons of rates that are given here weren't tested themselves, and neither they nor the methods' agreement should be read as a forecast of whether or where a film grows. Each surface is one small, ideal patch, which is taken to stay as it is. A rate is that of the most reactive site that was found, however scarce, so a face with few such sites can seem as reactive as one with many. Steps, grain boundaries, dirt, later reactions, the precursor's decomposition in the gas and the growth of nuclei are left out, so a ratio of first steps' rates isn't a film's selectivity. This method's transition states missed our check against measurements: r²SCAN+rVV10 put 18 of 19, mostly of small molecules on silicon and metals, lower against the gas than experiments do, and was off by 0.38 eV on average (76% of their mean size, or 3.7 decades in a rate at 250 °C), and rev-vdW-DF2 by 0.30 eV (59%). A second check judged r²SCAN+rVV10's mean errors by pass marks that we fixed beforehand. Its measurements are mostly of small molecules, and its desorptions mostly of weakly bound ones, near 200 K. The 55 free-energy barriers to desorption from metals were 22% off, mostly too high, which passes, but is no better than guessing one value for all (rev-vdW-DF2 was 30% off, mostly too low, and misses). Without Au and Ag r²SCAN+rVV10's error is 32%, which would miss. The 31 on bare oxides and graphite were 18% off, which passes (rev-vdW-DF2 was 29% off, and misses). The 20 prefactors of desorption were 1.5 decades off, mostly too high, which only just passes, but is no better than guessing one value for all. The 16 free-energy barriers to a first reaction on metals were 26% off, mostly too low, which misses (rev-vdW-DF2 was 26% off, mostly too low, and misses). The 14 free-energy barriers to a layer's decomposition on metals were 51% off, mostly too high, which misses, and is no better than guessing one value for all (rev-vdW-DF2 was 50% off, and misses). The worst was four times too high, in a perfect layer that left its fragments no free site, and 3 more layers gave no value. The 10 chances that a precursor reacts at a collision were 4.2 decades off, too high in 8, which misses, and is no better than guessing one value for all (rev-vdW-DF2 was 4.0 decades off, too high in 8, and misses). About half of those references are our estimates from the dose that saturates a face, whereas the calculation is for its best site. The 12 chances that H₂ or CH₄ reacts at a collision with a metal were 1.6 decades off, too high in 12, which passes (rev-vdW-DF2 was 1.0 decades off, too high in 10, and passes). The 43 full layers' densities were 27% off, which misses. On metals the outcome was right for 42 of 43 molecules that react on heating, and 18 of 27 that leave whole, which misses. Another 5 of its slowest cases hadn't ended. No rate was checked for a precursor of Mo, Ru or Hf, on a native oxide, or for any precursor on a layer. The Al₂O₃ slab isn't in its lowest form. The values here count from the slab as it was prepared, unless they say otherwise.", "definitions": "Energies are electronic ones, in eV, with no zero-point term. A binding energy, a top and a reaction energy count from the surface and the molecule apart, and are negative where they lie lower. A reaction's top is its highest saddle, or what stands in for one, and its products may lie higher still. Its barrier is that top above the whole molecule's bound state, as it's given. No barrier was searched between that state and the gas or a path's start, so the desorption barrier is taken as the binding's size. A reaction's values are those of the site where its path was followed, and its product may lie lower at another. A table of the fastest reaction's rates takes each method's own fastest at each temperature. Where an earlier saddle is given, though, it does lie between the gas and the bound state, and the top is the highest after it. But on a layer each reaction's way in from the gas was followed too, and gives the top where it's the harder step. A layer's loss counts from the intact layer, with any co-reactant apart. It's that of one of the better-held molecules, so a weaker one may go sooner, and the last ones later. A method that has no value for it is given r²SCAN+rVV10's in the fates. Those and the uptakes are a freshly dosed layer's, before any co-reactant. A star marks what is bound to the surface, and ·H a molecule or ligand that has taken up a hydrogen.", "rates": {"about": "Rates are by transition-state theory, from each named method's energies on r²SCAN+rVV10's structures, with a value for each temperature. The spread is the range of the methods' logarithms. rev-vdW-DF2 and optB88-vdW are close kin, so their agreement shows little. Gases are ideal, with their translation, rigid rotation, symmetry number and spin. Calculated vibrations are r²SCAN+rVV10's harmonic ones, of the whole molecule and of the surface's light atoms that it engages. A small imaginary one counts as real, and any under 50 cm⁻¹ is raised to that. Estimated vibrations come from a rule of ours, which turns a gas's rigid motions into soft vibrations and is fitted to calculated ones, so their prefactors are only typical ones. On 919 calculated states, most of them outside that fit, it misses the free energy's thermal part by 12% on average (about 13-fold in a rate at 280 °C), and by far more with bulky ligands, so it's shifted to match a like calculated state where there is one. Every site is taken to cover 0.2 nm², to match the calculated one, to ignore its neighbours and to trap each molecule that strikes it while it's empty. Desorption follows from that by detailed balance. Where an earlier saddle lies between the gas and the bound molecule, desorption has to cross that too. “At once” marks a constant over kT/h, about 10¹³ s⁻¹, where this theory fails and no spread is given. A reaction's rate is how fast an unreacted site is converted for good, if that were its only reaction. A product can fall back until its by-product leaves, or until a further step uses it up, which is assumed to take a second. Only the time that a site spends unreacted is counted, so a rate can exceed that step's. A layer's group that leaves as a molecule counts as lost only once it's in the gas. The rate includes the wait for a molecule, so it can't exceed the collisions, and methods that all reach that limit may still differ on the barrier. Tunnelling, other conformers and a weakly bound molecule's free gliding are left out, so the spread isn't the whole error. These are single steps on an ideal face, and not rates of growth.", "celsius": [250, 400, 550], "pressures_Pa": {"precursor": 10, "inhibitor": 100}}, "surfaces": {"TiN(100)": {"is": "bare TiN(100)", "work_function_eV": {"r²SCAN+rVV10": 2.79}}, "Al₂O₃": {"is": "amorphous Al₂O₃ with 7.2 OH per nm²", "note": "This is one patch of 1.1 nm² of one glass, whose sites differ from each other and from other patches'.", "slab's_band_edges_from_the_vacuum_eV": {"r²SCAN+rVV10": {"highest_filled": -6.72, "lowest_empty": -2.14}, "HSE06-D3(BJ)": {"highest_filled": -7.6, "lowest_empty": -1.92}}}}, "precursor_on_the_clean_surfaces": {"TiN(100)": {"cell": "1.16 nm², 104 atoms before the gas, 3×3 k-points and 540 eV", "whole_molecule": {"held_by": "2 bonds between its O and the face's Ti, 1 bond between its Mo and the face's N and 2 bonds between its Cl and the face's Ti", "shortest_distances_Å": {"its O to the face's Ti": 1.91, "its Mo to the face's N": 2.03, "its Cl to the face's Ti": 2.45}, "its_most_stretched_bond": "Mo–Cl, by 13%", "bader_charge_of_the_bound_molecule_e": -1.6, "binding_energy_eV": {"r²SCAN+rVV10": -4.87, "rev-vdW-DF2": -4.16, "optB88-vdW": -4.36, "spread": "0.71 eV (15%)"}, "vibrations": "calculated", "desorption": {"log10_prefactor_per_second_at_400_C": 18.5, "log10_rate_constant_per_second": {"r²SCAN+rVV10": [-27.1, -16.9, -10.5], "rev-vdW-DF2": [-20.3, -11.6, -6.1], "optB88-vdW": [-22.2, -13.1, -7.4], "spread": [6.8, 5.3, 4.4]}}}, "fastest_reaction_by_r²SCAN+rVV10_at_400_C": {"equation": "MoO₂Cl₂ → MoO₂Cl* + Cl*", "doubts": ["Some of these results are doubtful; see the notes after them."], "sort": "scission of its Mo–Cl bond", "lengths_at_its_top_Å": {"Mo–Cl, parting": 4.0}, "bader_charge_of_the_gas's_atoms_at_its_end_e": -1.69, "barrier_eV": {"r²SCAN+rVV10": 0.91, "rev-vdW-DF2": 0.9, "optB88-vdW": 0.88, "spread": "0.03 eV (3%)"}, "top_eV": {"r²SCAN+rVV10": -3.95, "rev-vdW-DF2": -3.25, "optB88-vdW": -3.48, "spread": "0.70 eV (18%)"}, "reaction_energy_eV": {"r²SCAN+rVV10": -4.26, "rev-vdW-DF2": -3.53, "optB88-vdW": -3.77, "spread": "0.73 eV (17%)"}, "vibrations": "calculated", "log10_prefactor_per_second_at_400_C": 12.6, "notes_on_the_results": {"doubts": ["By r²SCAN+rVV10 at 400 °C its product mostly falls back, so its rate rests on the assumed further step, and would be higher if that is quicker."]}}, "log10_rate_of_the_fastest_reaction_per_site_per_second": {"r²SCAN+rVV10": [-5.3, -4.0, -3.2], "rev-vdW-DF2": [-5.5, -4.2, -3.3], "optB88-vdW": [-5.2, -3.9, -3.1], "spread": [0.3, 0.3, 0.2]}}, "Al₂O₃": "It isn't given here."}, "inhibitor_on_the_clean_surfaces": {"TiN(100)": {"cell": "1.16 nm², 104 atoms before the gas, 3×3 k-points and 510 eV", "whole_molecule": {"held_by": "1 bond between its Si and the face's N and 2 bonds between its Cl and the face's Ti", "shortest_distances_Å": {"its Si to the face's N": 1.75, "its Cl to the face's Ti": 2.51}, "its_most_stretched_bond": "Si–Cl, by 18%", "bader_charge_of_the_bound_molecule_e": -0.01, "binding_energy_eV": {"r²SCAN+rVV10": -1.6, "rev-vdW-DF2": -1.3, "optB88-vdW": -1.43, "spread": "0.30 eV (19%)"}, "vibrations": "calculated", "desorption": {"log10_prefactor_per_second_at_400_C": 17.6, "log10_rate_constant_per_second": {"r²SCAN+rVV10": [3.4, 6.6, 8.6], "rev-vdW-DF2": [6.3, 8.8, 10.4], "optB88-vdW": [5.0, 7.9, 9.6], "spread": [2.9, 2.2, 1.8]}}}, "fastest_reaction_by_r²SCAN+rVV10_at_400_C": {"equation": "SiMe₂Cl₂ → SiMe₂Cl* + Cl*", "doubts": ["Some of these results are doubtful; see the notes after them."], "sort": "scission of its Si–Cl bond", "lengths_at_its_top_Å": {"Si–Cl, parting": 3.48}, "bader_charge_of_the_gas's_atoms_at_its_end_e": 0.01, "barrier_eV": {"r²SCAN+rVV10": 0.21, "rev-vdW-DF2": 0.21, "optB88-vdW": 0.18, "spread": "0.03 eV (14%)"}, "reaction_energy_eV": {"r²SCAN+rVV10": -1.73, "rev-vdW-DF2": -1.41, "optB88-vdW": -1.58, "spread": "0.32 eV (18%)"}, "vibrations": "calculated", "log10_prefactor_per_second_at_400_C": 12.8, "notes_on_the_results": {"doubts": ["By r²SCAN+rVV10 at 400 °C its product mostly falls back, so its rate rests on the assumed further step, and would be higher if that is quicker.", "Another proposed path, which might be lower, came to nothing in DFT."]}}, "log10_rate_of_the_fastest_reaction_per_site_per_second": {"r²SCAN+rVV10": [1.7, 0.0, -2.2], "rev-vdW-DF2": [0.5, -2.3, -4.1], "optB88-vdW": [1.7, -1.0, -3.1], "spread": [1.2, 2.3, 1.9]}}, "Al₂O₃": {"cell": "1.11 nm², 111 atoms before the gas, 1×1 k-points and 540 eV", "whole_molecule": {"held_by": "1 bond between its Si and the face's O and 4 hydrogen bonds between its Cl and the face's H", "shortest_distances_Å": {"its Si to the face's O": 1.75, "its Cl to the face's H": 1.99}, "its_most_stretched_bond": "Si–Cl, by 16%", "bader_charge_of_the_bound_molecule_e": 0.08, "binding_energy_eV": {"r²SCAN+rVV10": -0.94, "rev-vdW-DF2": -0.8, "optB88-vdW": -0.99, "HSE06-D3(BJ)": -0.99, "ωB97M-V": -0.95, "spread": "0.19 eV (20%)"}, "vibrations": "calculated", "desorption": {"log10_prefactor_per_second_at_400_C": 12.7, "log10_rate_constant_per_second": {"r²SCAN+rVV10": [5.9, 7.4, 8.4], "rev-vdW-DF2": [6.2, 7.7, 8.6], "optB88-vdW": [6.3, 7.7, 8.6], "HSE06-D3(BJ)": [6.1, 7.6, 8.5], "ωB97M-V": [6.3, 7.7, 8.6], "spread": [0.4, 0.3, 0.2]}}}, "fastest_reaction_by_r²SCAN+rVV10_at_400_C": {"equation": "O–H* + SiMe₂Cl₂ → O–SiMe₂Cl* + HCl", "doubts": ["Some of these results are doubtful; see the notes after them."], "sort": "exchange of its Cl with the face's O–H", "lengths_at_its_top_Å": {"O–H, parting": 0.96, "Si–Cl, parting": 2.69, "H–Cl, forming": 3.69, "Si–O, forming": 1.73}, "earlier_saddle_on_the_way_to_the_bound_molecule_eV": {"r²SCAN+rVV10": -0.26, "rev-vdW-DF2": -0.15, "optB88-vdW": -0.34, "HSE06-D3(BJ)": -0.33, "ωB97M-V": -0.3, "spread": "0.19 eV (73%)"}, "barrier_eV": {"r²SCAN+rVV10": 0.02, "rev-vdW-DF2": 0.03, "optB88-vdW": 0.02, "HSE06-D3(BJ)": 0.04, "ωB97M-V": -0.01, "spread": "0.05 eV"}, "reaction_energy_with_the_by_product_in_the_gas_eV": {"r²SCAN+rVV10": -0.59, "rev-vdW-DF2": -0.54, "optB88-vdW": -0.67, "HSE06-D3(BJ)": -0.66, "ωB97M-V": -0.62, "spread": "0.13 eV (22%)"}, "the_same_with_the_product_settled_to_a_lower_form_which_the_rates_do_not_use_eV": {"r²SCAN+rVV10": -0.7, "rev-vdW-DF2": -0.64, "optB88-vdW": -0.79, "HSE06-D3(BJ)": -0.78, "ωB97M-V": -0.76, "spread": "0.15 eV (21%)"}, "vibrations": "calculated", "log10_prefactor_per_second_at_400_C": 13.0, "notes_on_the_results": {"doubts": ["Its path starts from a form in which the molecule has made a five-fold adduct. The one way there that DFT traced has a saddle above the rest of its path, at about -0.26 eV in r²SCAN+rVV10. The bound molecule lies behind that too, so it counts in the rate from the gas, but not in the barrier from there. Another way might be lower."]}}, "log10_rate_of_the_fastest_reaction_per_site_per_second": {"r²SCAN+rVV10": [1.5, 1.2, 1.0], "rev-vdW-DF2": [0.5, 0.4, 0.3], "optB88-vdW": [2.3, 1.8, 1.5], "HSE06-D3(BJ)": [2.2, 1.7, 1.4], "ωB97M-V": [1.9, 1.5, 1.3], "spread": [1.8, 1.4, 1.2]}, "other_reactions": [{"equation": "SiMe₂Cl₂ → SiMe₂Cl* + Cl*, with one of the face's OH pulled off it and onto the Si in the product's settled form, so that the unit has no bond to the face", "doubts": ["Some of these results are doubtful; see the notes after them."], "r²SCAN+rVV10": {"reaction_energy_eV": -1.4}, "notes_on_the_results": {"doubts": ["Its product is a neutral SiC₂H₇OCl with no bond to the face, which could desorb. That wasn't calculated, so its rate isn't that of anything's staying, and leaves out any escape before that product falls back.", "A path with a saddle 0.50 eV lower was passed over, for its poorer product or its other stages.", "Its reaction energy is that of a lower form of the product, to which no way was calculated."]}}]}}, "inhibitor_layers": {"TiN(100)": {"form": "a layer of SiC₂H₆Cl and Cl from SiMe₂Cl₂, held by Si–N and Cl–Ti bonds (SiMe₂Cl₂ → SiC₂H₆Cl* + Cl*)", "doubts": ["Some of these results are doubtful; see the notes after them."], "molecules_in_the_cell": 3, "molecules_per_nm2": 1.7, "height_Å": 4.1, "bonds_to_the_face_of_its_largest_fragment": {"Si–N": {"for_each_molecule": 1.0, "mean_Å": 1.73}, "Cl–Ti": {"for_each_molecule": 1.0, "mean_Å": 2.67}}, "share_of_the_face_hidden_from_above": 0.71, "widest_opening_from_above_Å": 3.4, "widest_opening_with_one_missing_Å": 6.1, "energy_of_adding_the_first_eV": {"r²SCAN+rVV10": -1.71, "rev-vdW-DF2": -1.39, "optB88-vdW": -1.56, "spread": "0.32 eV (19%)"}, "loss_by_heat": {"equation": "C₂H₆ClSi* → CH₃* + CH₃ClSi*", "doubts": ["Only the scission of one of each molecule's Si–C bonds was searched. Its other bonds may part far sooner.", "Some of these results are doubtful; see the notes after them."], "top_eV": {"r²SCAN+rVV10": 1.72, "rev-vdW-DF2": 1.74, "optB88-vdW": 1.77, "spread": "0.05 eV (3%)"}, "reaction_energy_eV": {"r²SCAN+rVV10": 1.3, "rev-vdW-DF2": 1.36, "optB88-vdW": 1.33, "spread": "0.06 eV (5%)"}, "vibrations": "calculated and estimated", "log10_rate_of_crossing_its_top_per_molecule_per_second": {"r²SCAN+rVV10": [-3.1, 0.5, 2.9], "rev-vdW-DF2": [-3.3, 0.4, 2.7], "optB88-vdW": [-3.5, 0.2, 2.6], "spread": [0.4, 0.3, 0.3]}, "notes_on_the_results": {"doubts": ["By r²SCAN+rVV10 at 400 °C its product mostly falls back, so its rate of crossing is an upper limit on its decomposing by this path.", "In C₂H₆ClSi* → CH₃* + CH₃ClSi* nothing was followed to the gas. Its products lie where the path ended, which may be far above their lowest places. So the molecule may decompose nearly as fast as it crosses that top."]}}, "notes_on_the_results": {"doubts": ["The program warned of the cell with 1 molecule (density in vacuum).", "The program warned of the cell with 2 molecules (density in vacuum).", "The program warned of the cell with 3 molecules (density in vacuum).", "The program warned of the cell with 4 molecules (density in vacuum).", "The program warned of the layer with a hole (density in vacuum)."]}}, "Al₂O₃": {"form": "a layer of SiC₂H₆Cl from SiMe₂Cl₂, held by Si–O bonds, in place of some of the face's H (SiMe₂Cl₂ + H* → SiC₂H₆Cl* + HCl)", "molecules_in_the_cell": 4, "molecules_per_nm2": 3.6, "height_Å": 3.6, "bonds_to_the_face": {"Si–O": {"for_each_molecule": 1.0, "mean_Å": 1.61}}, "share_of_the_face_hidden_from_above": 0.96, "widest_opening_from_above_Å": 0.9, "widest_opening_with_one_missing_Å": 3.9, "face's_protons_left_in_the_cell": {"O–H": 4}, "energy_of_adding_the_first_eV": {"r²SCAN+rVV10": -0.74, "rev-vdW-DF2": -0.65, "optB88-vdW": -0.8, "HSE06-D3(BJ)": -0.8, "ωB97M-V": -0.78, "spread": "0.15 eV (20%)"}, "loss_by_heat": {"equation": "C₂H₆ClOSi* + H* → C₂H₇ClOSi", "doubts": ["Some of these results are doubtful; see the notes after them."], "top_eV": {"r²SCAN+rVV10": 0.69, "rev-vdW-DF2": 0.59, "optB88-vdW": 0.62, "HSE06-D3(BJ)": 0.71, "ωB97M-V": 0.76, "spread": "0.17 eV (25%)"}, "reaction_energy_with_the_by_product_in_the_gas_eV": {"r²SCAN+rVV10": 1.41, "rev-vdW-DF2": 1.12, "optB88-vdW": 1.38, "HSE06-D3(BJ)": 1.51, "ωB97M-V": 1.51, "spread": "0.39 eV (28%)"}, "vibrations": "calculated", "log10_rate_per_molecule_per_second": {"r²SCAN+rVV10": [6.5, 8.4, 9.2], "rev-vdW-DF2": [8.0, 9.1, 9.8], "optB88-vdW": [6.8, 8.8, 9.6], "HSE06-D3(BJ)": [5.6, 8.1, 9.0], "ωB97M-V": [5.6, 7.8, 8.8], "spread": [2.4, 1.3, 1.0]}, "notes_on_the_results": {"doubts": ["The layer is crowded, in that its weakest molecule gains 0.9 eV less than a lone one in r²SCAN+rVV10. Any one molecule's loss can relieve that, so a fast loss may only thin the layer."]}}}}, "precursor_on_a_full_layer": {"TiN(100)": "It wasn't calculated, since this layer isn't shown to stay at any of these temperatures, by any of the methods.", "Al₂O₃": {"note": "These take the layer as given, though r²SCAN+rVV10 doesn't show it to stay at 250 or 400 or 550 °C.", "cell": "1.11 nm², with 147 atoms in the slab and its layer, 1×1 k-points and a cutoff of 540 eV", "doubts": ["Some of these results are doubtful; see the notes after them."], "whole_molecule": {"held_by": "no bond or hydrogen bond, going by distances", "shortest_distances_Å": {"its Mo to an inhibitor's Cl": 3.41}, "height_of_its_Mo_above_the_undisturbed_layer's_highest_heavy_atom_Å": 2.1, "bader_charge_of_the_bound_molecule_e": -0.02, "binding_energy_eV": {"r²SCAN+rVV10": -0.44, "rev-vdW-DF2": -0.38, "optB88-vdW": -0.54, "HSE06-D3(BJ)": -0.54, "ωB97M-V": -0.47, "spread": "0.16 eV (36%)"}, "vibrations": "estimated", "desorption": {"log10_rate_constant_per_second": {"r²SCAN+rVV10": ["at once", "at once", "at once"], "rev-vdW-DF2": ["at once", "at once", "at once"], "optB88-vdW": [12.6, "at once", "at once"], "HSE06-D3(BJ)": [12.6, "at once", "at once"], "ωB97M-V": ["at once", "at once", "at once"]}}}, "fastest_reaction_by_r²SCAN+rVV10_at_400_C": {"equation": "O–[C₂H₆ClSi]* + MoO₂Cl₂ → O–MoO₂Cl* + [C₂H₆ClSi]Cl, where the inhibitor's group is in square brackets", "sort": "an attack across the Si–O bond that anchors the inhibitor", "lengths_at_its_top_Å": {"Si–O, parting": 2.24, "Si–Cl, forming": 2.2, "Mo–O, forming": 1.94}, "barrier_eV": {"r²SCAN+rVV10": 1.97, "rev-vdW-DF2": 2.11, "optB88-vdW": 2.09, "HSE06-D3(BJ)": 2.0, "ωB97M-V": 1.94, "spread": "0.17 eV (9%)"}, "top_eV": {"r²SCAN+rVV10": 1.53, "rev-vdW-DF2": 1.73, "optB88-vdW": 1.55, "HSE06-D3(BJ)": 1.46, "ωB97M-V": 1.47, "spread": "0.27 eV (18%)"}, "reaction_energy_with_the_by_product_in_the_gas_eV": {"r²SCAN+rVV10": -0.02, "rev-vdW-DF2": 0.04, "optB88-vdW": 0.09, "HSE06-D3(BJ)": -0.12, "ωB97M-V": 0.06, "spread": "0.21 eV"}, "desorption_barrier_of_the_by_product_eV": "The products lie under 0.1 eV higher apart than where the path ended, which may be a strained state.", "vibrations": "estimated", "log10_prefactor_per_second_at_400_C": 12.4}, "log10_rate_of_the_fastest_reaction_per_site_per_second": {"r²SCAN+rVV10": [-16.5, -12.9, -10.5], "rev-vdW-DF2": [-18.4, -14.4, -11.8], "optB88-vdW": [-16.7, -13.1, -10.7], "HSE06-D3(BJ)": [-15.9, -12.4, -10.1], "ωB97M-V": [-15.9, -12.4, -10.2], "spread": [2.5, 2.0, 1.7]}, "other_reactions": [{"equation": "O–H* + MoO₂Cl₂ → O–MoO₂Cl* + HCl", "doubts": ["Some of these results are doubtful; see the notes after them."], "r²SCAN+rVV10": {"top_eV": 1.92, "reaction_energy_with_the_by_product_in_the_gas_eV": 0.9}, "notes_on_the_results": {"doubts": ["Other bonds changed too, or an inhibitor was pushed up, and the energies include that."]}}], "notes_on_the_results": {"doubts": ["D3's coefficients for Mo switch near these structures, by a step of about 0.16 eV for each such atom, so HSE06-D3(BJ)'s values are less sure."]}}}, "precursor_on_a_layer_with_one_molecule_missing": {"TiN(100)": "It wasn't calculated, since this layer isn't shown to stay at any of these temperatures, by any of the methods.", "Al₂O₃": {"note": "These take the layer as given, though r²SCAN+rVV10 doesn't show it to stay at 250 or 400 or 550 °C.", "cell": "1.11 nm², with 138 atoms in the slab and its layer, 1×1 k-points and a cutoff of 540 eV", "whole_molecule": {"held_by": "hydrogen bonding of its O to the face's H", "shortest_distances_Å": {"its O to the face's H": 1.88}, "height_of_its_Mo_above_the_undisturbed_layer's_highest_heavy_atom_Å": -1.0, "bader_charge_of_the_bound_molecule_e": -0.03, "binding_energy_eV": {"r²SCAN+rVV10": -0.66, "rev-vdW-DF2": -0.54, "optB88-vdW": -0.8, "HSE06-D3(BJ)": -0.84, "ωB97M-V": -0.69, "spread": "0.30 eV (45%)"}, "vibrations": "estimated", "desorption": {"log10_prefactor_per_second_at_400_C": 16.4, "log10_rate_constant_per_second": {"r²SCAN+rVV10": [11.5, 12.6, "at once"], "rev-vdW-DF2": [12.6, "at once", "at once"], "optB88-vdW": [10.1, 11.5, 12.4], "HSE06-D3(BJ)": [9.7, 11.3, 12.2], "ωB97M-V": [11.2, 12.4, 13.1], "spread": [2.9, null, null]}}}, "fastest_reaction_by_r²SCAN+rVV10_at_400_C": {"equation": "O–H* + MoO₂Cl₂ → O–MoO₂Cl* + HCl", "doubts": ["Some of these results are doubtful; see the notes after them."], "sort": "exchange of its Cl with the face's O–H", "lengths_at_its_top_Å": {"O–H, parting": 1.48, "H–Cl, forming": 1.41, "Mo–O, forming": 1.95}, "barrier_eV": {"r²SCAN+rVV10": 1.3, "rev-vdW-DF2": 1.31, "optB88-vdW": 1.32, "HSE06-D3(BJ)": 1.37, "ωB97M-V": 1.32, "spread": "0.07 eV (5%)"}, "top_eV": {"r²SCAN+rVV10": 0.65, "rev-vdW-DF2": 0.78, "optB88-vdW": 0.52, "HSE06-D3(BJ)": 0.54, "ωB97M-V": 0.64, "spread": "0.26 eV (40%)"}, "reaction_energy_with_the_by_product_in_the_gas_eV": {"r²SCAN+rVV10": 0.11, "rev-vdW-DF2": 0.2, "optB88-vdW": -0.02, "HSE06-D3(BJ)": -0.11, "ωB97M-V": -0.05, "spread": "0.31 eV (282%)"}, "desorption_barrier_of_the_by_product_eV": "The products lie under 0.1 eV higher apart than where the path ended, which may be a strained state.", "vibrations": "estimated", "log10_prefactor_per_second_at_400_C": 11.4, "notes_on_the_results": {"doubts": ["Other bonds changed too, or an inhibitor was pushed up, and the energies include that."]}}, "log10_rate_of_the_fastest_reaction_per_site_per_second": {"r²SCAN+rVV10": [-4.1, -6.2, -5.3], "rev-vdW-DF2": [-6.3, -7.2, -6.1], "optB88-vdW": [-3.8, -5.3, -4.5], "HSE06-D3(BJ)": [-3.8, -5.4, -4.6], "ωB97M-V": [-4.3, -6.2, -5.2], "spread": [2.5, 1.9, 1.6]}, "other_reactions": [{"equation": "O–[C₂H₆ClSi]* + MoO₂Cl₂ → O–MoOCl₂(O[C₂H₆ClSi])*, where the inhibitor's group is in square brackets", "r²SCAN+rVV10": {"top_eV": 0.17, "reaction_energy_eV": -1.12}, "notes_on_the_results": {"doubts": ["At 400 °C its product mostly falls back."]}}]}}, "comparison": {"about": "These are calculated steps on ideal slabs, and no forecast of whether or where a film grows, even where the methods agree. A rule that we built on such steps called 22 of 50 published cases of selective deposition rightly (44%), where always saying “no selectivity” gets 25. What follows comes from the same states as the rates above. The precursor's uptake is how often an empty site gains it for at least a second. Where the bound molecule stays that long, every collision is assumed to count, less any that a calculated saddle before that state turns back. Otherwise it's the collisions times the chance of its likeliest reaction that leaves its central atom there. It has a range where a product can fall back or carry that atom off, or where the whole molecule, if it ignored its neighbours, would fill most sites but leaves within a second, as the further step that uses that state up takes a second or no time. Where r²SCAN+rVV10 has a by-product leave within that second, its calculated exit is the further step, and gives no range. By our own criterion the inhibitor stays where a lone molecule takes the layer's form within 100 s at 100 Pa, and then can't return to the gas within a second. A form that loses an H to a metal, or an acidic one to a bare metallic nitride's N or a metal's adsorbed O (whose hop to the metal is assumed), stays instead unless it's over 0.2 eV uphill in free energy, with that H adsorbed or gone as H₂ at 0.1 Pa, and always where we lack the H's energy. The layer is then taken to be complete, unless heat removes one of its molecules, or takes one over the top of a scission on a metal (other than a β hydrogen's), within a second, which may only thin it, and the precursor then has no rate. Nor has it where a form that wouldn't last crosses such a top, or loses one of two fragments other than H, sooner than it returns to the gas. Otherwise, where no form stays the surface is taken to be clean, though a few molecules may still break there, and where only another form does, whose layer wasn't calculated, the precursor has no rate. A layer is full by our own cut-off on what a further molecule gains, and a missing molecule's site is as it was before the inhibitor came. Further bonds, cross-links and reactions of a molecule's leftover ligands are left out, and only a few sorts of loss were searched. A form that has given off a by-product is assumed not to return, though on a hydroxylated oxide it might, by taking a neighbouring OH's proton.", "the_inhibitor's_fate": {"TiN(100)": {"note": "These leave out a possible way of decomposing, which wasn't searched.", "r²SCAN+rVV10": ["doesn't stay", "doesn't stay but may leave fragments", "doesn't stay but may leave fragments"], "rev-vdW-DF2": ["doesn't stay", "doesn't stay but may leave fragments", "doesn't stay but may leave fragments"], "optB88-vdW": ["doesn't stay", "doesn't stay but may leave fragments", "doesn't stay but may leave fragments"]}, "Al₂O₃": {"r²SCAN+rVV10": ["thins or decomposes", "thins or decomposes", "thins or decomposes"], "rev-vdW-DF2": ["thins or decomposes", "thins or decomposes", "thins or decomposes"], "optB88-vdW": ["thins or decomposes", "thins or decomposes", "thins or decomposes"], "HSE06-D3(BJ)": ["thins or decomposes", "thins or decomposes", "thins or decomposes"], "ωB97M-V": ["thins or decomposes", "thins or decomposes", "thins or decomposes"]}}, "at_400_C": {"the inhibitor": "By r²SCAN+rVV10, on TiN(100) the inhibitor doesn't stay but may leave fragments, and on Al₂O₃ it thins or decomposes. On Al₂O₃ heat removes a better-held molecule of the layer in about 10^-8 s (C₂H₆ClOSi* + H* → C₂H₇ClOSi, +1.4 eV). What that leaves can differ from the calculated gap."}}, "run_times": {"about": "Measured hours of all the calculations that this pair draws on, most of which other records share. A card is a GPU.", "programs": ["dft", "dft", "PET-MAD-S 1.6.0", "simple-dftd3 1.7"], "r²SCAN+rVV10": {"core_hours": 619.12}, "rev-vdW-DF2": {"core_hours": 66.64}, "optB88-vdW": {"core_hours": 52.42}, "HSE06-D3(BJ)": {"core_hours": 49.71, "card_hours": 0.01}, "ωB97M-V": {"core_hours": 143.63, "card_hours": 0.01}, "searches, and other runs": {"core_hours": 417.19, "card_hours": 0.19}}}